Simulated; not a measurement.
{"formula": "CdTe", "space_group": "F-43m", "property": "spin–orbit splittings at the band edges", "method": {"name": "r²SCAN with spin–orbit coupling", "program": "dft", "known_error": "In our tests on 11 semiconductors with no atom heavier than tellurium, r²SCAN's split-off energies were typically 5% under the measured ones (in Carrier and Wei, arXiv:cond-mat/0403409), while its gaps are usually too narrow, and its spin splittings have had only one test against measurement (Sakano et al., arXiv:1205.3005)."}, "notes": ["The bands, and so the gap, were made self-consistent with spin–orbit coupling, with no atom moved.", "The remaining notes are on the crystal's structure and ground state.", "Without spin–orbit coupling, a narrow gap in r²SCAN+rVV10 of a compound of Sb, Te, Hg or Tl can be too wide as well as too narrow.", "With spin–orbit coupling a gap in r²SCAN+rVV10 is usually too narrow, so it needn't be nearer the real one than the gap without."], "values": {"r²SCAN_gap_without_the_coupling_eV": 1.22, "r²SCAN_gap_with_the_coupling_eV": 0.96, "valence_top_at": "Γ", "conduction_bottom_at": "Γ", "valence_split_off_energy_eV": 0.83, "valence_spin_splitting_meV": 0, "conduction_spin_splitting_meV": 0, "conduction_spin_splitting_coefficient_α_eV_Å": "under 0.05"}, "measured": ["The measured band gap is 1.61 eV, at 4.5 K, by photoluminescence, on a film, taken here to be of the form with space group F-43m (Kosyak et al., Journal of Alloys and Compounds, 2016).", "A measured gap includes the effects of vibrations and of spin–orbit coupling, which usually narrow it, and an optical one is lower again by the exciton's binding. Where the gap is indirect, a value that isn't said to be direct or indirect may be the lowest direct gap.", "Measured: band gap 1.5 eV (zinc blende).", "Measured: band gap 1.49 eV (300 K).", "Measured: band gap 1.56 eV (0 K)."], "structure": {"cell": {"a": 6.52}, "sites": [["Cd", "4a", 0, 0, 0], ["Te", "4c", 0.25, 0.25, 0.25]], "relaxed_in": "r²SCAN+rVV10", "starting_structure": "a measured one from the Crystallography Open Database"}, "ground_state": {"method": "r²SCAN+rVV10", "program": "dft", "energy_above_hull_meV_per_atom": 0, "magnetic_order": "none"}, "notes_on_the_results": {"notes": ["Without the coupling, the valence edge at Γ is a threefold level. With it, the edge there is fourfold, counting spins, and a twofold level lies 834 meV lower, which is the split-off energy.", "Without the coupling, the conduction edge isn't a threefold level that lies clear of the other bands, so it gets no split-off energy.", "Spins at the valence edge: the band's two branches lie within 1 meV of each other. At Γ the level is fourfold, or nearly, so no one Rashba coefficient describes it.", "Spins at the conduction edge: the band's two branches lie within 1 meV of each other. Near Γ they have no splitting that is linear in k, or one with a coefficient under 0.05 eV Å."]}, "run_times": {"this_property": ["r²SCAN single point, 2 runs (2 atoms): 2 s (5×5×5 k-mesh) and 6 s (8×8×8 k-mesh) on 4 vCPUs (Intel Xeon).", "r²SCAN single point with band energies, 2 runs (2 atoms, 5×5×5 k-mesh): 2 s (bands at 2 k-points) and 3 s (bands at 47 k-points) on 4 vCPUs (Intel Xeon).", "r²SCAN+SOC single point with band energies (2 atoms, 5×5×5 k-mesh, with a search for the band edges): 14 s on 4 vCPUs (Intel Xeon).", "Together these used 1.8 vCPU-minutes."]}}